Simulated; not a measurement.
{"formula": "C2H6N6O2", "space_group": "Cc", "property": "relaxed structure and formation energy", "method": {"name": "r²SCAN+rVV10", "program": "dft", "known_error": "On molecular and organic crystals with hydrogen in our tests, none with a Hubbard U, it put 14 formation energies 0.1 eV per atom below their measured enthalpies, and made volumes 5% too small, on average. Its competing phases and elements may have used any of our builds. Put on one zero, their energies agreed within 0.13 meV per atom in nine of ten, but about one magnetic run in fifty ended in another state."}, "notes": ["The hull is built from a list of measured and predicted phases of these elements, in the same method. Most of those were relaxed by a learned potential and then loosely by DFT, which in a few left the potential's cell as it was.", "The formation energy leaves out zero-point energy, which matters with so much hydrogen, and in our tests those of compounds rich in N–H bonds lay 0.06 to 0.19 eV per atom below their measured enthalpies.", "The cohesive energy is relative to free atoms, and not to free molecules.", "An organic compound can lie far above the hull and still keep, since its bonds change only over high barriers.", "The groups are judged by their atoms' distances, and leave out bonds to metals.", "A label such as C1 counts that element's sites, in the structure's order.", "The formation energy is relative to graphite, H₂ molecules, O₂ molecules and N₂ molecules.", "Our list of phases has no other structure of this formula, so none was compared.", "In a crystal of molecules, the gap in r²SCAN+rVV10 was typically 35 to 45% narrower than by G₀W₀ in our tests."], "values": {"formation_energy_eV_per_atom": -0.193, "energy_above_hull_meV_per_atom": 320, "cohesive_energy_eV_per_atom": 4.19, "band_gap_eV": 3.21, "gap_is_direct": false, "least_direct_gap_eV": 3.24, "density_g_per_cm3": 1.75, "volume_Å3_per_atom": 8.64, "magnetic_order": "none", "covalent_groups_of_non_metals_per_formula_unit": {"C2H2N5O2": 1, "NH4": 1}, "dimensions_of_bonding": 0, "is_polar": true, "nearest_neighbours_Å": {"H–N": 1.02, "C–H": 1.08, "O–N": 1.26, "N–N": 1.3, "C–N": 1.32}, "neighbours": {"C1": "1 H at 1.08 Å and 2 N at 1.32 and 1.35 Å (N–C–N 114°)", "C2": "3 N (1 at 1.34, 1 at 1.35 and 1 at 1.37 Å)", "H1": "1 C at 1.08 Å", "H2 and H5": "1 N at 1.04 to 1.05 Å, facing 1 N at 1.79 to 1.83 Å (N–H···N 168 to 171°)", "H3, H4 and H6": "1 N at 1.02 to 1.03 Å, facing 1 O at 1.82 to 1.91 Å (N–H···O 162 to 169°)", "O1 and O2": "1 N at 1.26 to 1.27 Å", "N1 and N3": "1 C at 1.32 to 1.37 Å and 1 N at 1.30 to 1.35 Å (C–N–N 104 to 117°)", "N2": "4 H (2 at 1.03, 1 at 1.04 and 1 at 1.05 Å)", "N4": "2 C at 1.34 and 1.35 Å (104° apart)", "N5": "1 H at 1.02 Å, 1 C at 1.35 Å and 1 N at 1.35 Å (C–N–N 110°)", "N6": "2 O at 1.26 and 1.27 Å and 1 N at 1.30 Å"}, "lowest_mixture_of_other_formulas": [{"formula": "NH4CH2O2N", "space_group": "Ibam", "share_of_atoms": 0.688, "formation_energy_eV_per_atom": -0.731, "structure_is_from": "the Materials Project"}, {"formula": "N2", "space_group": "P4_2/mnm", "share_of_atoms": 0.25, "formation_energy_eV_per_atom": -0.047, "structure_is_from": "the Materials Project"}, {"formula": "C", "share_of_atoms": 0.062}], "energy_above_that_mixture_meV_per_atom": 320}, "structure": {"cell": {"a": 3.649, "b": 16.912, "c": 8.975, "beta": 93}, "sites": [["C", "4a", 0, 0.0262, 0], ["C", "4a", 0.2194, 0.4045, 0.3334], ["H", "4a", 0.121, 0.0235, 0.5605], ["H", "4a", 0.139, 0.4253, 0.819], ["H", "4a", 0.1892, 0.3267, 0.7813], ["H", "4a", 0.2875, 0.299, 0.4658], ["H", "4a", 0.3112, 0.125, 0.2186], ["H", "4a", 0.3875, 0.1454, 0.4036], ["O", "4a", 0.0032, 0.2595, 0.2709], ["O", "4a", 0.2279, 0.1996, 0.5629], ["N", "4a", 0.0157, 0.0986, 0.0549], ["N", "4a", 0.0074, 0.3706, 0.8065], ["N", "4a", 0.0218, 0.388, 0.2035], ["N", "4a", 0.3236, 0.4791, 0.3647], ["N", "4a", 0.3392, 0.3574, 0.4475], ["N", "4a", 0.4209, 0.1851, 0.6815]], "relaxed_in": "r²SCAN+rVV10", "before_relaxation": {"source": "a measured one from the Crystallography Open Database", "space_group": "Cc", "cell": {"a": 3.822, "b": 16.965, "c": 9.096, "beta": 95.1}, "sites": [["C", "4a", 0, 0.027, 0], ["C", "4a", 0.2206, 0.4055, 0.3341], ["H", "4a", 0.1021, 0.016, 0.5505], ["H", "4a", 0.1296, 0.4167, 0.8156], ["H", "4a", 0.1596, 0.321, 0.7846], ["H", "4a", 0.3039, 0.3079, 0.4488], ["H", "4a", 0.3546, 0.1248, 0.2236], ["H", "4a", 0.4336, 0.1396, 0.3896], ["O", "4a", 0.0009, 0.2618, 0.2692], ["O", "4a", 0.2439, 0.1979, 0.5583], ["N", "4a", 0.017, 0.0989, 0.0536], ["N", "4a", 0.0212, 0.3681, 0.8036], ["N", "4a", 0.0246, 0.3894, 0.2019], ["N", "4a", 0.3219, 0.4793, 0.3655], ["N", "4a", 0.3374, 0.358, 0.4458], ["N", "4a", 0.4271, 0.183, 0.6793]]}}, "measured": ["Measured at an unlisted temperature: a = 3.822 Å, b = 16.965 Å, c = 9.096 Å and β = 95.10° (Russian Journal of Organic Chemistry, 2005; COD 4031352). The relaxed volume is 5.8% smaller. In the measured cell, the relaxed fractional coordinates put every atom but H within 0.07 Å of its measured place, and every H within 0.23 Å. A measured place of H is often rough, above all where it was found with X-rays, which hardly see H and put it too near the atom that it is bonded to."], "notes_on_the_results": {"notes": ["DFT reaches this structure both by itself and after a learned potential has taken the relaxation's first steps. No distortion of lower symmetry was looked for, except any that an order of spins or orbitals brings, so the crystal may be unstable against one.", "Its volume ends 6% smaller than in the measured structure from which it began. The calculation leaves out thermal and zero-point expansion.", "The strongest bonds, judged by their lengths, form separate C₂H₂O₂N₅ and NH₄ groups, and the shortest contact between those is H–N at 1.79 Å. Between atoms other than H it is O–N at 2.83 Å.", "No moments survive from a start with parallel spins.", "The band gap is indirect, from the zone-boundary point k = (0.5, 0.5, −0.5) to a point near k = (0.19, 0, −0.35). The least direct gap lies at the zone-boundary point k = (0.5, 0.5, −0.5). Here k is in the reciprocal axes of the conventional cell."]}, "run_times": {"relaxation_and_ground_state": ["The learned potential PET-MAD, first guess at the structure, which DFT may not use (32 atoms): 21 s on 4 vCPUs (AMD EPYC).", "r²SCAN+rVV10 single point, 2 runs (32 atoms, 45 k-points, spin-polarised): 8 to 10 s each on 16 vCPUs (AMD EPYC).", "r²SCAN+rVV10 relaxation, 4 runs (32 atoms): from 12 s (20 k-points, 10 steps) to 19 s (45 k-points, 14 steps) on 16 vCPUs (AMD EPYC), summing to 65 s.", "r²SCAN+rVV10 single point with band energies, 3 runs (32 atoms, 40 k-points): from 8 s (bands at 10 k-points) to 15 s (bands at 66 k-points) on 16 vCPUs (AMD EPYC), summing to 33 s.", "Together these used 32 vCPU-minutes."]}}